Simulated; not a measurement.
{"formula": "La2AsP", "space_group": "P4/mmm", "property": "band gap", "method": {"name": "HSE06, without phonons or spin–orbit coupling", "program": "dft", "known_error": "In our tests HSE06 closed several narrow gaps, of up to 0.3 eV, and an optical one of 0.75 eV. A zero can also be false where the real crystal has a lower symmetry."}, "caution": "The crystal's structure or ground state is in some doubt; see the notes after the results.", "values": {"band_gap_eV": 0.0}, "structure": {"cell": {"a": 4.323, "c": 6.115}, "sites": [["La", "1a", 0, 0, 0], ["La", "1d", 0.5, 0.5, 0.5], ["As", "1b", 0, 0, 0.5], ["P", "1c", 0.5, 0.5, 0]], "relaxed_in": "r²SCAN+rVV10", "starting_structure": "a calculated one from the Alexandria database"}, "ground_state": {"method": "r²SCAN+rVV10", "program": "dft", "energy_above_hull_meV_per_atom": 7, "band_gap_eV": 0.0, "magnetic_order": "none"}, "notes_on_the_results": {"notes": ["The bands touch, cross or nearly do, so any gap is under 0.05 eV.", "The band edges aren't followed once the gap has closed, so how far the bands overlap or have crossed is unknown.", "The remaining notes are on the crystal's structure and ground state.", "The ground state's bands, in r²SCAN+rVV10, touch or overlap only slightly, and that functional can close a real gap."]}, "run_times": {"this_property": ["HSE06 single point with band energies (4 atoms, 245 k-points, bands at 2 k-points): 17 s on 16 vCPUs (AMD EPYC)."]}}